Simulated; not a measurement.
{"formula": "AgCuAl2O4", "space_group": "P-6m2", "property": "infrared spectrum", "method": {"name": "r²SCAN, from the harmonic vibrations at Γ and the Born charges", "program": "dft", "known_error": "In our tests of r²SCAN on 200 measured infrared and Raman lines of 41 crystals, half of the frequencies were within 1.6% and nine in ten within 7%, soft ones worst, but no intensity was compared with a measurement."}, "notes": ["By symmetry, the optical modes are 3A1′ + 3E″, seen in Raman spectra alone; 4A2″, seen in infrared spectra alone; and 4E′, seen in both Raman and infrared spectra.", "The lines are at their harmonic, transverse frequencies. Stability away from Γ wasn't calculated. Only some are described one by one, mostly the strongest. Intensities are areas, averaged over directions and for a mole of the formula as it's written. A relative one has the largest as 100, and is null where symmetry forbids the line. Brackets give the direction of the field that is absorbed. Only the main shares of the kinetic energy are given. A line with no motion named may still stretch bonds.", "The remaining notes are on the crystal's structure and ground state.", "r²SCAN binds monovalent Cu in oxides too weakly against divalent Cu and the metal, by about 0.1 eV for each Cu atom in our test against measurement. So it makes Cu₂O unstable against CuO and Cu, though the real one is stable.", "r²SCAN puts Cu's and Ag's filled d levels too high, so such a compound's gap is typically 0.8 to 1.5 eV too narrow, and can close."], "values": {"infrared_active_lines": 8, "strongest_line_cm-1": 493, "its_intensity_km_per_mol": 3276, "total_intensity_km_per_mol": 5353, "highest_polar_longitudinal_frequency_cm-1": 855, "lines": [{"frequency_cm-1": 64, "symmetry": "E″", "relative_intensity": null, "raman_active": true, "kinetic_energy": "O 53%, Al 47%"}, {"frequency_cm-1": 493, "symmetry": "E′ (⊥ c)", "relative_intensity": 100, "raman_active": true, "kinetic_energy": "O 50%, Al 50%", "motion": "stretches Al–O"}, {"frequency_cm-1": 670, "symmetry": "A2″ (∥ c)", "relative_intensity": 58, "raman_active": false, "kinetic_energy": "O 58%, Al 41%", "motion": "stretches Al–O"}, {"frequency_cm-1": 781, "symmetry": "A2″ (∥ c)", "relative_intensity": 3, "raman_active": false, "kinetic_energy": "O 92%", "motion": "stretches Cu–O and Al–O"}, {"frequency_cm-1": 835, "symmetry": "A1′", "relative_intensity": null, "raman_active": true, "kinetic_energy": "O 62%, Al 38%", "motion": "stretches Al–O"}], "all_absorbing_lines_cm-1": [69, 140, 227, 425, 432, 493, 670, 781], "their_relative_intensities": [0, 1, 0, 1, 0, 100, 58, 3]}, "structure": {"cell": {"a": 2.864, "c": 11.775}, "sites": [["Ag", "1a", 0, 0, 0], ["Cu", "1d", "1/3", "2/3", 0.5], ["Al", "2i", "2/3", "1/3", 0.2606], ["O", "2g", 0, 0, 0.1794], ["O", "2h", "1/3", "2/3", 0.3421]], "relaxed_in": "r²SCAN", "starting_structure": "a calculated one from the Open Quantum Materials Database"}, "ground_state": {"method": "r²SCAN", "program": "dft", "energy_above_hull_meV_per_atom": 26, "magnetic_order": "none"}, "notes_on_the_results": {"notes": ["The Born charges, as means over directions and each element's atoms, are 1.13 for Ag, 1.09 for Cu, 3.07 for Al and −2.09 for O."]}, "run_times": {"this_property": ["r²SCAN DFPT Γ-point phonons, permittivity and Born charges with their ground state (8 atoms, 300 k-points, 400-point k-mesh for the field's response in a reduced basis): 1.9 min on 16 vCPUs (Intel Xeon)."]}}